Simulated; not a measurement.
{"title": "Selective deposition: MoCl₅ [molybdenum pentachloride] on a layer of the inhibitor SiMe₃(NMe₂) [(dimethylamino)trimethylsilane] on bare Mo(110)", "layer": {"each_molecule_binds_by": "SiMe₃(NMe₂) → SiC₅H₁₄N* + ½ H₂", "molecules_in_the_full_cell": 3, "molecules_per_nm2": 2.0, "note": "The layer is taken as given here, whether or not it would form and last at a process's temperature."}, "notation": "A star marks what is bound to the surface, and an inhibitor's group is written as its formula in square brackets.", "series": [{"series": "Selective deposition: MoCl₅ [molybdenum pentachloride] on a layer of SiMe₃(NMe₂) [(dimethylamino)trimethylsilane] on each surface", "what_changes": "the surface"}, {"series": "Selective deposition: each precursor on a layer of SiMe₃(NMe₂) [(dimethylamino)trimethylsilane] on bare Mo(110)", "what_changes": "the precursor"}, {"series": "Selective deposition: MoCl₅ [molybdenum pentachloride] on a layer of each inhibitor on bare Mo(110)", "what_changes": "the inhibitor"}], "method": {"slab": "The slab was cut from the bulk crystal, with 4 atomic layers. The lowest 2 are held at the bulk's places. Its pattern was then repeated in a wider cell. Learned potentials proposed the layer's packing. For this record DFT relaxed all but the 44 held atoms of the slab's 151 (Mo₈₈Si₃C₁₅H₄₂N₃), in a periodic cell of 12.96 by 13.34 Å at 117° (1.54 nm²) that is 25 Å high. Those atoms and that height are the full layer's.", "dft": "Plane-wave PAW DFT, with a cutoff of 510 eV (around which the plane waves fade out), a 2×2 mesh of k-points shifted from Γ by 0.5 and 0.5 of a step, Gaussian smearing of 0.2 eV and a dipole correction. Each gas is one molecule in a box, at the same cutoff. Structures were converged on r²SCAN+rVV10's own forces, to 0.05 eV/Å, or at worst 0.1, unless a doubt says otherwise, by our optimiser, in which a learned potential only chooses the next point. Each energy is then a single point with a search for lower electronic states, magnetic ones included. The values in optB88-vdW and rev-vdW-DF2 are such single points on r²SCAN+rVV10's structures, and not those methods' own minima or saddles.", "search": "The structures were proposed by the potential PET-MAD (PET-MAD-S 1.6, learned from r²SCAN without spin), with D3(BJ) added. For binding, the whole precursor was dropped on the layer from up to 32 starts, and the lowest were briefly annealed with the layer. A reaction's own start counts as bound too, unless the potential's way in to it has a hump that would hinder it. A lower start behind such a hump is noted, or listed as a reaction if it binds by over 1.8 eV. Each search's energies count from the lowest, in DFT, of a few forms of the layer alone, among them any lower one that it had itself made. These reactions were searched, unless a note says otherwise: the sort that is fastest on the clean face and up to two others, at the roomiest places that the layer leaves, and the likeliest of a few sorts of attack on the inhibitor. For each, the precursor was lowered into the layer from up to 32 starts, held with its bonds half made, and annealed. The lowest structures were climbed to saddles, or scanned along those bonds. Where the top was low, the precursor was also drawn back out by stages, to look for a higher point on its way in. DFT then converged the best path's top and its products, but didn't follow the path between them. A saddle has a negative curvature in DFT along the reacting bonds, and may have soft unstable motions besides. Where none was reached, the top is a structure that springs held, without the springs' energy, which can lie above or below the true saddle. Where the way in has a top too, the values are for the one whose free energy at 500 K is estimated to be higher, and each rate takes whichever is higher by its own method and temperature. A second learned potential also annealed some of the best structures, and its structure is used where DFT found that clearly lower. A lower pose or path, or another reaction altogether, may exist.", "warnings": "The optimiser's points go through the program's interface for dynamics, which can warn of a trajectory's energy whenever the search jumps to an unrelated structure. A real change of electronic state at a given structure shows against its single point, and is then listed as a doubt.", "states": "All of these are r²SCAN+rVV10's, unless a key names another method. An atom's number is its place in the cell, and a bonded neighbour is any atom within about 1.3 times the sum of the covalent radii, which at a saddle can be a mere contact. Energies count from the surface before the step, with any arriving gas far away. The dipole is the whole cell's, and is positive where its positive end is on top. The room above a site is the mean distance to the inhibitors' nearest heavy atom from points 1.5, 3 and 4.5 Å above it, each counted up to 6 Å. Positions are those of the precursor and the atoms that hold it, with the vacuum along +z.", "rates": "Rates are by transition-state theory, from each named method's energies on r²SCAN+rVV10's structures, with a value for each temperature. The spread is the range of the methods' logarithms. rev-vdW-DF2 and optB88-vdW are close kin, so their agreement shows little. Gases are ideal, with their translation, rigid rotation, symmetry number and spin. Vibrations from the clean face are r²SCAN+rVV10's harmonic ones for the same sort of state without the inhibitor, so they leave out any entropy that crowding takes. Estimated vibrations come from a rule of ours, which turns a gas's rigid motions into soft vibrations and is fitted to calculated ones, so their prefactors are only typical ones. On 919 calculated states, most of them outside that fit, it misses the free energy's thermal part by 12% on average (about 13-fold in a rate at 280 °C), and by far more with bulky ligands, so it's shifted to match a like calculated state where there is one. Every site is taken to cover 0.2 nm², to match the calculated one, to ignore its neighbours and to trap each molecule that strikes it while it's empty. Desorption follows from that by detailed balance. “At once” marks a constant over kT/h, about 10¹³ s⁻¹, where this theory fails and no spread is given. A reaction's rate is how fast an unreacted site is converted for good, if that were its only reaction. A product can fall back until its by-product leaves, or until a further step uses it up, which is assumed to take a second. Only the time that a site spends unreacted is counted, so a rate can exceed that step's. A reaction with no barrier, whose product lies below the bound molecule, is taken straight from the gas, with no wait as that molecule, so its rate is an upper limit. The rate includes the wait for a molecule, so it can't exceed the collisions, and methods that all reach that limit may still differ on the barrier. Tunnelling, other conformers and a weakly bound molecule's free gliding are left out, so the spread isn't the whole error. These are single steps on an ideal face, and not rates of growth."}, "known_errors": ["This method's transition states missed our check against measurements: r²SCAN+rVV10 put 18 of 19, mostly of small molecules on silicon and metals, lower against the gas than experiments do, and was off by 0.38 eV on average (76% of their mean size, or 3.7 decades in a rate at 250 °C), and rev-vdW-DF2 by 0.30 eV (59%). A second check judged r²SCAN+rVV10's mean errors by pass marks that we fixed beforehand. Its measurements are mostly of small molecules, and its desorptions mostly of weakly bound ones, near 200 K. The 55 free-energy barriers to desorption from metals were 22% off, mostly too high, which passes, but is no better than guessing one value for all (rev-vdW-DF2 was 30% off, mostly too low, and misses). Without Au and Ag r²SCAN+rVV10's error is 32%, which would miss. The 31 on bare oxides and graphite were 18% off, which passes (rev-vdW-DF2 was 29% off, and misses). The 20 prefactors of desorption were 1.5 decades off, mostly too high, which only just passes, but is no better than guessing one value for all. The 16 free-energy barriers to a first reaction on metals were 26% off, mostly too low, which misses (rev-vdW-DF2 was 26% off, mostly too low, and misses). The 14 free-energy barriers to a layer's decomposition on metals were 51% off, mostly too high, which misses, and is no better than guessing one value for all (rev-vdW-DF2 was 50% off, and misses). The worst was four times too high, in a perfect layer that left its fragments no free site, and 3 more layers gave no value. The 10 chances that a precursor reacts at a collision were 4.2 decades off, too high in 8, which misses, and is no better than guessing one value for all (rev-vdW-DF2 was 4.0 decades off, too high in 8, and misses). About half of those references are our estimates from the dose that saturates a face, whereas the calculation is for its best site. The 12 chances that H₂ or CH₄ reacts at a collision with a metal were 1.6 decades off, too high in 12, which passes (rev-vdW-DF2 was 1.0 decades off, too high in 10, and passes). The 43 full layers' densities were 27% off, which misses. On metals the outcome was right for 42 of 43 molecules that react on heating, and 18 of 27 that leave whole, which misses. Another 5 of its slowest cases hadn't ended. No rate was checked for a precursor of Mo, Ru or Hf, on a native oxide, or for any precursor on a layer.", "The layer is one packing in a small periodic cell, on an ideal slab, and a missing molecule repeats in every cell. A real layer has a range of gaps, and boundaries and dirt, and can spread aside to make room. A co-reactant can also change it, as by hydrolysing a silane's remaining ligands. So these numbers don't say whether a real film grows. No barrier in a layer has been checked against a measurement.", "Forty cases on layers were searched again, from another seed and with twice the effort. In r²SCAN+rVV10, 76 bound states moved by 0.06 eV on average (5% of the binding), and three were lower by 0.2 to 0.9 eV. 126 reactions' tops moved by 0.15 eV (13% of their mean distance from the gas's level): 12 were lower by 0.2 to 1.3 eV, and 14 higher by 0.2 to 1.0. So the fastest rate at 250 °C moved over a hundredfold on 17 of 75 faces. Both searches share their potentials and their rules for sites, and can miss the same path.", "Outside the rates, energies are electronic ones, extrapolated to no smearing, with no zero-point, thermal or entropy terms and no spin–orbit coupling. They hold for this slab and coverage, and the slab's size wasn't varied for this case.", "These are calculated steps on ideal slabs, and no forecast of whether or where a film grows, even where the methods agree. A rule that we built on such steps called 22 of 50 published cases of selective deposition rightly (44%), where always saying “no selectivity” gets 25."], "on_the_full_layer": {"the_layer_alone": {"room_above_the_roomiest_site_Å": 2.6, "work_function_eV": 2.84, "dipole_e_Å": 1.72}, "reactions": [{"sort": "scission of its Mo–Cl bond", "equation": "MoCl₅ → MoCl₄* + Cl*"}, {"sort": "the reaction of a pose as DFT relaxed it", "equation": "MoCl₅ → its products* (Mo–Cl parted)"}], "not_searched": ["No further reaction was searched, since in the learned potential the precursor reacts freely with the face itself."], "note_on_the_rates": "The bound precursor hardly leaves at these temperatures, so its metal is taken up however slowly it then reacts.", "rates": {"celsius": [250, 400, 550], "the_whole_molecule": {"vibrations": "estimated", "entropy_of_adsorption_J_per_mol_K_at_400_C_and_1_bar": -195, "log10_share_of_sites_taken_if_it_did_not_react": {"r²SCAN+rVV10": [0.0, 0.0, 0.0], "rev-vdW-DF2": [0.0, 0.0, 0.0], "optB88-vdW": [0.0, 0.0, 0.0], "spread": [0.0, 0.0, 0.0]}}, "reactions": [{"equation": "MoCl₅ → MoCl₄* + Cl*"}, {"equation": "MoCl₅ → its products* (Mo–Cl parted)"}]}}, "on_the_layer_with_one_molecule_missing": {"the_layer_alone": {"room_above_the_roomiest_site_Å": 4.4, "work_function_eV": 3.23, "dipole_e_Å": 1.4}, "binding": {"value": {"quantity": "adsorption energy of the whole precursor, which is negative where it binds", "eV": {"r²SCAN+rVV10": -7.35, "optB88-vdW": -6.74, "rev-vdW-DF2": -6.75}, "agreement": "The slab's 3 methods with dispersion agree on the sign, and span 0.61 eV, or 8% of r²SCAN+rVV10's value."}, "held_by": "bonding of its Mo to the face's Mo and bonding of its Cl to the face's Mo", "shortest_distances_Å": {"its Cl to the face's Mo": 2.45, "its Mo to the face's Mo": 2.63}, "height_of_its_Mo_above_the_undisturbed_layer's_highest_heavy_atom_Å": -2.5, "bader_charge_of_the_bound_molecule_e": -1.97}, "reactions": [{"sort": "scission of its Mo–Cl bond", "equation": "MoCl₅ → MoCl₄* + Cl*", "outcome": "The learned potential found no barrier to the change of bonds, and DFT didn't test that.", "values": [{"quantity": "reaction energy with all the products on the surface, from the layer and the gas apart", "eV": {"r²SCAN+rVV10": -7.4, "optB88-vdW": -6.82, "rev-vdW-DF2": -6.86}, "agreement": "The slab's 3 methods with dispersion agree on the sign, and span 0.58 eV, or 8% of r²SCAN+rVV10's value."}], "states": [{"state": "the products on the surface", "energy_eV": -7.4, "lengths_Å": {"Mo131–Cl132": 3.68, "Cl132–Mo67": 4.05}, "height_of_its_Mo_above_the_undisturbed_layer's_highest_heavy_atom_Å": -2.7, "bonded_neighbours_Å": {"Mo67": "10 Mo at 2.60 to 3.17", "Mo131": "Cl135 2.35, Cl136 2.46, Cl133 2.57, Cl134 2.64, Mo70 2.49, Mo73 2.75, Mo69 2.81, Mo74 3.15", "Cl132": "Mo68 2.52, Mo69 2.52, Mo87 2.56"}, "bader_charges_e": {"Mo67": -0.02, "Mo131": 0.9, "Cl132": -0.64}, "work_function_eV": 3.58, "dipole_e_Å": 1.08}], "positions_Å": {"the products on the surface": "Mo67 6.19 6.49 12.57; Mo68 4.23 11.32 12.64; Mo69 3.78 8.55 12.67; Mo70 3.49 5.93 12.63; Mo72 1.57 10.77 12.66; Mo73 1.09 8.10 12.65; Mo74 0.72 5.44 12.67; Mo80 3.03 3.23 12.70; Mo87 6.51 9.17 12.60; Mo131 2.57 7.00 14.68; Cl132 4.94 9.81 14.52; Cl133 1.37 9.26 14.88; Cl134 3.85 4.69 14.81; Cl135 3.82 7.50 16.61; Cl136 0.62 5.59 15.19"}}, {"sort": "the reaction of a pose as DFT relaxed it", "equation": "MoCl₅ → its products* (Mo–Cl parted)", "outcome": "A pose that the learned potential had reached from the gas, with springs keeping the precursor whole, reacted as DFT relaxed it. No barrier before that pose was searched for.", "values": [{"quantity": "reaction energy with all the products on the surface, from the layer and the gas apart", "eV": {"r²SCAN+rVV10": -7.59, "optB88-vdW": -6.96, "rev-vdW-DF2": -7.02}, "agreement": "The slab's 3 methods with dispersion agree on the sign, and span 0.63 eV, or 8% of r²SCAN+rVV10's value."}], "states": [{"state": "the products on the surface", "energy_eV": -7.59, "height_of_its_Mo_above_the_undisturbed_layer's_highest_heavy_atom_Å": -2.8, "bader_charges_e": {"Mo131": 0.74}, "work_function_eV": 3.69, "dipole_e_Å": 0.98}]}], "not_searched": ["No further reaction was searched, since in the learned potential the precursor reacts freely with the face itself."], "note_on_the_rates": "The bound precursor hardly leaves at these temperatures, so its metal is taken up however slowly it then reacts.", "rates": {"celsius": [250, 400, 550], "gas_pressure_Pa": 10, "log10_collisions_with_a_site_per_second": [4.1, 4.1, 4.0], "the_whole_molecule": {"vibrations": "estimated", "entropy_of_adsorption_J_per_mol_K_at_400_C_and_1_bar": -195, "desorption": {"log10_prefactor_per_second_at_400_C": 18.1, "arrhenius_activation_energy_eV_at_400_C": {"r²SCAN+rVV10": 7.21, "rev-vdW-DF2": 6.61, "optB88-vdW": 6.6}, "log10_rate_constant_per_second": {"r²SCAN+rVV10": [-51.4, -35.9, -26.1], "rev-vdW-DF2": [-45.7, -31.4, -22.4], "optB88-vdW": [-45.6, -31.4, -22.4], "spread": [5.8, 4.5, 3.7]}}, "log10_share_of_sites_taken_if_it_did_not_react": {"r²SCAN+rVV10": [0.0, 0.0, 0.0], "rev-vdW-DF2": [0.0, 0.0, 0.0], "optB88-vdW": [0.0, 0.0, 0.0], "spread": [0.0, 0.0, 0.0]}}, "reactions": [{"equation": "MoCl₅ → MoCl₄* + Cl*", "note": "No barrier was found on the path to its product, so its rate is an upper limit.", "vibrations": "from the clean face and estimated", "log10_chance_that_a_colliding_molecule_reacts_before_it_leaves": {"r²SCAN+rVV10": [0.0, 0.0, 0.0], "rev-vdW-DF2": [0.0, 0.0, 0.0], "optB88-vdW": [0.0, 0.0, 0.0], "spread": [0.0, 0.0, 0.0]}, "log10_rate_per_site_per_second_if_it_were_the_only_reaction": {"r²SCAN+rVV10": [4.1, 4.1, 4.0], "rev-vdW-DF2": [4.1, 4.1, 4.0], "optB88-vdW": [4.1, 4.1, 4.0], "spread": [0.0, 0.0, 0.0]}}, {"equation": "MoCl₅ → its products* (Mo–Cl parted)", "note": "No barrier was found on the path to its product, so its rate is an upper limit.", "vibrations": "estimated", "log10_rate_per_site_per_second_if_it_were_the_only_reaction": {"r²SCAN+rVV10": [4.1, 4.1, 4.0], "rev-vdW-DF2": [4.1, 4.1, 4.0], "optB88-vdW": [4.1, 4.1, 4.0], "spread": [0.0, 0.0, 0.0]}}]}}, "run_times": ["annealing of the layer with the learned potential PET-MAD and D3(BJ), 2 runs (130 to 151 atoms): 316 to 1,218 s each on 16 vCPUs (AMD EPYC, Intel Xeon).", "search for the precursor's poses on the layer with the learned potential PET-MAD and D3(BJ), 2 runs (136 to 157 atoms): 880 to 967 s each on 16 vCPUs (AMD EPYC).", "search for the precursor's reaction in the layer with the learned potential PET-MAD and D3(BJ), 2 runs (136 to 157 atoms): 2,235 to 3,630 s each on 16 vCPUs (AMD EPYC).", "r²SCAN+rVV10 relaxation of a molecule in the DFT code, with the learned potential PET-MAD choosing the steps (6 atoms): 102 s on 8 vCPUs (AMD EPYC).", "r²SCAN+rVV10 single point of a molecule in the DFT code, with a search for lower electronic states (6 atoms): 49 s on 8 vCPUs (AMD EPYC).", "r²SCAN+rVV10 relaxation, with the learned potential PET-MAD choosing the steps, 9 runs (136 to 157 atoms): 423 to 1,213 s each on 32 vCPUs (AMD EPYC, Intel Xeon).", "anneals by molecular dynamics, and relaxations with a learned potential, and not DFT, 3 runs (136 to 157 atoms): 150 to 183 s each on one shared H100.", "r²SCAN+rVV10 relaxation, with the learned potential PET-MAD choosing the steps, 4 runs (130 to 151 atoms): 84 to 421 s each on 16 vCPUs (AMD EPYC).", "r²SCAN+rVV10 single point, with a search for lower electronic states, 2 runs (130 to 151 atoms): 773 to 1,287 s each on 16 vCPUs (AMD EPYC).", "r²SCAN+rVV10 single point, with a search for lower electronic states, 7 runs (136 to 157 atoms): 359 to 701 s each on 32 vCPUs (AMD EPYC, Intel Xeon).", "r²SCAN+rVV10 search for a saddle in the DFT code, with the learned potential PET-MAD choosing the steps (157 atoms): 3,775 s on 32 vCPUs (AMD EPYC).", "rev-vdW-DF2 single point, with a search for lower electronic states, 7 runs (130 to 157 atoms): 559 to 722 s each on 16 vCPUs (AMD EPYC, Intel Xeon).", "optB88-vdW single point, with a search for lower electronic states, 7 runs (130 to 157 atoms): 425 to 1,078 s each on 16 vCPUs (AMD EPYC, Intel Xeon).", "rev-vdW-DF2 single point of a molecule in the DFT code, with a search for lower electronic states (6 atoms): 35 s on 8 vCPUs (AMD EPYC).", "optB88-vdW single point of a molecule in the DFT code, with a search for lower electronic states (6 atoms): 52 s on 8 vCPUs (AMD EPYC).", "rev-vdW-DF2 single point, with a search for lower electronic states, 2 runs (136 to 157 atoms): 183 to 383 s each on 32 vCPUs (AMD EPYC).", "optB88-vdW single point, with a search for lower electronic states, 2 runs (136 to 157 atoms): 268 to 352 s each on 32 vCPUs (AMD EPYC, Intel Xeon)."]}